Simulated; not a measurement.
{"formula": "MoO3", "space_group": "Pna2_1", "property": "spontaneous polarisation and its reversal", "method": {"name": "r²SCAN, by the Berry phase along a path from a relaxed non-polar structure, at 0 K", "program": "The DFT code, with our own scripts for that structure, the path, the branch and the barrier", "known_error": "In our tests on 22 ferroelectric phases, the polarisation at 0 K was typically 28% from the one measured at finite temperature and usually too high, by half or more in all five with barriers under 5 meV per atom. At worst it was 6.6 times the measured one in SrBi₂Ta₂O₉ and 3.5 times in Sn₂P₂S₆, or 1.9 and 2.3 times other published values, which we took up only after seeing those misses. No measurement tests the barrier or the field."}, "notes": ["The polarisation is the change from the reference, a non-polar structure halfway to the reversed crystal, on the one branch that the Berry phase follows over 6 points of a path from there to the crystal, which are interpolated and not relaxed. It is the charge that this route carries, and one that moves other atoms, or turns whole molecules, can give another size or the opposite sign.", "The reference was relaxed with its symmetry held, and is given with its own axes, origin and order of sites.", "The reference is the top of the path. Another route could be easier.", "The ideal field comes from the path's steepest slope of the energy against the polarisation, with the whole crystal turning over at once. Real crystals switch at far lower fields, by moving the walls between domains, if they don't break down first.", "The search went on to far references, which take a large shear, or a shift of over 1.2 Å for some atom or 0.56 Å as a root mean square.", "Of three far references that were found, DFT was given only the one that a learned potential, PET-OMat, chose after relaxing each itself. No value here is the potential's.", "The remaining notes are on the crystal's structure and ground state.", "The gap in r²SCAN is typically 20 to 30% too narrow, by our tests."], "caution": "Some of these results are doubtful; see the notes after them.", "values": {"spontaneous_polarisation_μC_per_cm2": 5.7, "switching_barrier_upper_bound_meV_per_atom": 0.3, "polar_well_depth_upper_bound_meV_per_atom": 0.3, "ideal_switching_field_upper_bound_MV_per_cm": 1.0, "its_components_along_the_axes_μC_per_cm2": {"c": 5.8}, "quanta_between_branches_μC_per_cm2": {"c": 52.9}, "shifts_along_the_polarisation_Å": {"Mo": 0.02, "O1": 0.0, "O2": 0.0, "O3": 0.0}, "reference_band_gap_eV": 2.2, "reference_energy_above_the_crystal_meV_per_atom": 0.3, "reference_structure": {"space_group": "Pnna", "cell": {"a": 5.622, "b": 7.155, "c": 5.454}, "sites": [["Mo", "4d", 0.1664, 0.25, 0.25], ["O", "4c", 0.25, 0, 0.1801], ["O", "8e", 0.0252, 0.7111, 0.992]]}}, "structure": {"cell": {"a": 5.587, "b": 5.423, "c": 7.164}, "sites": [["Mo", "4a", 0.0834, 0.006, 0], ["O", "4a", 0.0083, 0.9309, 0.2479], ["O", "4a", 0.1987, 0.2867, 0.4594], ["O", "4a", 0.2512, 0.7711, 0.5362]], "relaxed_in": "r²SCAN", "starting_structure": "a calculated one from the Alexandria database"}, "ground_state": {"method": "r²SCAN", "program": "dft", "energy_above_hull_meV_per_atom": 0, "magnetic_order": "none"}, "notes_on_the_results": {"notes": ["So low a barrier is near the least that the calculation resolves, and heat or zero-point motion may leave the real crystal non-polar.", "The shifts of the crystal's sites run from the reference to the crystal, and are measured from the mean of the O atoms. The largest shift in any direction is 0.22 Å, of O.", "The path has a gap at every point that was calculated.", "Another reference, in space group Pnma, lies 4.6 meV per atom above the crystal. Its unrelaxed path's barrier is 4.6 meV per atom. It gives the same polarisation.", "Another reference, in space group C222_1, lies 4.7 meV per atom above the crystal. Its unrelaxed path's barrier is 17.2 meV per atom. It gives the same polarisation.", "Another reference, in space group Cmce, lies 27.4 meV per atom above the crystal. Its unrelaxed path's barrier is 27.4 meV per atom. It gives the same polarisation.", "Another reference, in space group Pnma, lies 106 meV per atom above the crystal. Its unrelaxed path's barrier is 106 meV per atom. It gives the same polarisation.", "A far one, in space group P2_1/c, lies 51.5 meV per atom above the crystal. It gives no polarisation, since a point on the way to it couldn't be calculated."]}, "run_times": {"this_property": ["r²SCAN relaxation, 6 runs (16 atoms): from 13 s (48 k-points, 7 steps) to 30 s (48 k-points, 10 steps) on 4 vCPUs (AMD EPYC), summing to 2.0 min.", "r²SCAN relaxation, 5 runs (16 atoms): from 4 s (48 k-points, 2 steps) to 10 s (48 k-points, 17 steps) on 16 vCPUs (AMD EPYC), summing to 37 s.", "r²SCAN single point, 5 runs (16 atoms): from 13 s to 21 s (both of those: 192 k-points) on 4 vCPUs (AMD EPYC), summing to 81 s.", "r²SCAN single point with band energies, 5 runs (16 atoms): from 6 s (36 k-points, bands at 72 k-points) to 12 s (48 k-points, bands at 125 k-points) on 16 vCPUs, summing to 44 s.", "r²SCAN single point with band energies, 7 runs (16 atoms): from 10 s (36 k-points, bands at 32 k-points) to 21 s (63 k-points, bands at 55 k-points) on 4 vCPUs (AMD EPYC), summing to 98 s.", "r²SCAN single point with Berry-phase polarisation, 21 runs (16 atoms): from 38 s (180 k-points) to 83 s (294 k-points) on 4 vCPUs (AMD EPYC), summing to 22 min.", "r²SCAN single point with Berry-phase polarisation, 14 runs (16 atoms): from 21 s (210 k-points) to 48 s (294 k-points) on 16 vCPUs (AMD EPYC), summing to 8.1 min.", "The learned potential PET-OMat, screening of polarisation-switching paths (16 atoms, 3 paths): 35 s on 4 vCPUs (AMD EPYC).", "r²SCAN single point with Berry-phase polarisation, stopped by an error, 2 runs (16 atoms, 210 k-points): 18 to 19 s each on 16 vCPUs (AMD EPYC).", "Together these used 4.5 vCPU-hours."]}}